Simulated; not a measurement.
{"formula": "MgZrN2", "space_group": "I4_1/amd", "property": "self-trapping of a carrier as a small polaron", "of": {"carrier": "hole"}, "method": {"name": "r²SCAN supercell at one k-point, searched from several distortions in PBEsol, with the carrier's self-interaction avoided by taking its energy from an orbital of the distorted, neutral cell and its forces from a run with a twentieth of it", "program": "VASP 6.6.1, with our DFT code for the permittivities", "known_error": "In 34 cases in oxides and halides, of which only three were free holes, it agreed with measurement on whether a carrier traps itself."}, "notes": ["A starting distortion around a single atom was calculated for N, and for no other element."], "structure": {"origin_choice": 2, "cell": {"a": 4.457, "c": 9.209}, "sites": [["Mg", "4a", 0, 0.75, 0.125], ["Zr", "4b", 0, 0.25, 0.375], ["N", "8e", 0, 0.25, 0.1347]], "relaxed_in": "r²SCAN", "starting_structure": "a calculated one from the Materials Project"}, "values": {"trapping_energy_eV": 0.0}, "ground_state": {"method": "r²SCAN", "program": "our DFT code", "energy_above_hull_meV_per_atom": 0, "magnetic_order": "none"}, "notes_on_the_results": {"notes": ["The supercell has 80 atoms, and its images lie 10.0 Å apart. In that cell, at one mean-value k-point, away from Γ, VASP relaxed one starting distortion with PBEsol, in which it never bound the hole, and then that one with r²SCAN. In r²SCAN, at that k-point, the undistorted cell's highest filled orbital is 90% on N and 10% on Zr, counting only what lies within spheres about the atoms.", "No self-trapped hole was found. From the likeliest starting structure it spread too far to count as localised in both functionals, even when the forces that it exerts on the atoms were artificially increased. So the trapping energy is given as 0. A large polaron, wider than the cell, isn't ruled out.", "The remaining notes are on the crystal's structure and ground state.", "At its size, the gap in r²SCAN is typically 20 to 40% too narrow, by our tests, and can be under half the real one."]}, "run_times": {"this_property": ["Our DFT code, r²SCAN single point (8 atoms, 5×5×5 k-mesh): 2 s on 4 vCPUs (AMD EPYC 9R45).", "Our DFT code, r²SCAN DFPT Γ-point phonons, permittivity and Born charges with their ground state (8 atoms, 245 k-points, 980-point k-mesh for the density and further k-points of its own for the field's response): 32 s on 16 vCPUs (Intel Xeon).", "pydefect, finite-size charge corrections, 2 runs: 3 s each on 4 vCPUs (AMD EPYC)."]}}